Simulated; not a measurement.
{"formula": "Pb3ZrTi2O9", "space_group": "Cm", "property": "Raman spectrum", "method": {"name": "harmonic modes at Γ, from force constants, Born charges and Raman tensors by perturbation theory in r²SCAN, with Placzek's formula for a powder's areas at 532 nm and 300 K, off resonance", "program": "The DFT code, with our own scripts for the modes, their symmetries and their areas", "known_error": "In our tests on 40 insulators, half of 110 measured Raman lines were met within 1.4%, and nine in ten within 7%; the line of largest area was the one that is measured strongest in 8 of 10 crystals (whose spectra we took from memory), and no efficiency was set against a measured one."}, "notes": ["Strongest means of largest area. Widths aren't calculated, and a narrow line may stand taller.", "Only a few kinds of bond are examined in naming a mode's motion, so it may also stretch others.", "The vibrations are calculated without spin–orbit coupling, which can shift them with such heavy atoms.", "Stability away from Γ wasn't calculated.", "The remaining notes are on the crystal's structure and ground state.", "The gap in r²SCAN is typically 20 to 30% too narrow, by our tests."], "values": {"lines_allowed_by_symmetry": 42, "strongest_line_cm-1": 160, "strongest_line_percent_of_area": 13, "strongest_line_efficiency_1e-9_per_cm_per_sr": 450, "total_efficiency_1e-9_per_cm_per_sr": 3500, "lines": [{"frequency_cm-1": 34, "symmetry": "A′", "area_percent_of_strongest": null, "kinetic_energy_and_motion": "Pb 81%"}, {"frequency_cm-1": 49, "symmetry": "A″", "area_percent_of_strongest": null, "kinetic_energy_and_motion": "Pb 82%"}, {"frequency_cm-1": 55, "symmetry": "A″", "area_percent_of_strongest": 13, "kinetic_energy_and_motion": "Pb 90%"}, {"frequency_cm-1": 64, "symmetry": "A′", "area_percent_of_strongest": 13, "kinetic_energy_and_motion": "Pb 87%"}, {"frequency_cm-1": 69, "symmetry": "A′", "area_percent_of_strongest": 19, "kinetic_energy_and_motion": "Pb 83%"}, {"frequency_cm-1": 72, "symmetry": "A″", "area_percent_of_strongest": 28, "kinetic_energy_and_motion": "Pb 49%, O 37%"}, {"frequency_cm-1": 78, "symmetry": "A′", "area_percent_of_strongest": 5, "kinetic_energy_and_motion": "Pb 92%"}, {"frequency_cm-1": 88, "symmetry": "A′", "area_percent_of_strongest": 27, "kinetic_energy_and_motion": "Pb 60%, O 24%"}, {"frequency_cm-1": 132, "symmetry": "A″", "area_percent_of_strongest": 11, "kinetic_energy_and_motion": "O 92%"}, {"frequency_cm-1": 142, "symmetry": "A′", "area_percent_of_strongest": 18, "kinetic_energy_and_motion": "O 48%, Zr 28%, Pb 21%"}, {"frequency_cm-1": 146, "symmetry": "A″", "area_percent_of_strongest": 3, "kinetic_energy_and_motion": "O 94%"}, {"frequency_cm-1": 154, "symmetry": "A′", "area_percent_of_strongest": 9, "kinetic_energy_and_motion": "O 68%, Ti 21%"}, {"frequency_cm-1": 160, "symmetry": "A′", "area_percent_of_strongest": 100, "kinetic_energy_and_motion": "O 54%, Pb 23%, Ti 22%"}, {"frequency_cm-1": 181, "symmetry": "A″", "area_percent_of_strongest": 1, "kinetic_energy_and_motion": "O 98%"}, {"frequency_cm-1": 199, "symmetry": "A″", "area_percent_of_strongest": 2, "kinetic_energy_and_motion": "O 91%"}, {"frequency_cm-1": 208, "symmetry": "A″", "area_percent_of_strongest": 49, "kinetic_energy_and_motion": "O 49%, Zr 31%, Ti 18%"}, {"frequency_cm-1": 212, "symmetry": "A′", "area_percent_of_strongest": 43, "kinetic_energy_and_motion": "Zr 52%, O 35%"}, {"frequency_cm-1": 219, "symmetry": "A′", "area_percent_of_strongest": 47, "kinetic_energy_and_motion": "O 55%, Zr 26%, Ti 18%"}, {"frequency_cm-1": 241, "symmetry": "A′", "area_percent_of_strongest": 10, "kinetic_energy_and_motion": "O 59%, Ti 37%"}, {"frequency_cm-1": 257, "symmetry": "A″", "area_percent_of_strongest": 42, "kinetic_energy_and_motion": "O 95%"}, {"frequency_cm-1": 269, "symmetry": "A′", "area_percent_of_strongest": 32, "kinetic_energy_and_motion": "O 93%"}, {"frequency_cm-1": 286, "symmetry": "A″", "area_percent_of_strongest": 37, "kinetic_energy_and_motion": "O 96%"}, {"frequency_cm-1": 297, "symmetry": "A″", "area_percent_of_strongest": 9, "kinetic_energy_and_motion": "O 65%, Ti 19%"}, {"frequency_cm-1": 306, "symmetry": "A″", "area_percent_of_strongest": 14, "kinetic_energy_and_motion": "O 49%, Ti 39%"}, {"frequency_cm-1": 314, "symmetry": "A′", "area_percent_of_strongest": 13, "kinetic_energy_and_motion": "Ti 52%, O 25%, Zr 20%"}, {"frequency_cm-1": 320, "symmetry": "A′", "area_percent_of_strongest": 5, "kinetic_energy_and_motion": "Ti 48%, O 42%"}, {"frequency_cm-1": 328, "symmetry": "A″", "area_percent_of_strongest": 19, "kinetic_energy_and_motion": "O 69%, Ti 22%"}, {"frequency_cm-1": 352, "symmetry": "A′", "area_percent_of_strongest": 8, "kinetic_energy_and_motion": "O 87%"}, {"frequency_cm-1": 355, "symmetry": "A′", "area_percent_of_strongest": 9, "kinetic_energy_and_motion": "O 68%, Ti 30%"}, {"frequency_cm-1": 364, "symmetry": "A″", "area_percent_of_strongest": 3, "kinetic_energy_and_motion": "Ti 54%, O 45%"}, {"frequency_cm-1": 372, "symmetry": "A′", "area_percent_of_strongest": 3, "kinetic_energy_and_motion": "O 79%, Ti 19%"}, {"frequency_cm-1": 412, "symmetry": "A′", "area_percent_of_strongest": "<1", "kinetic_energy_and_motion": "O 82%, Ti 17%"}, {"frequency_cm-1": 431, "symmetry": "A′", "area_percent_of_strongest": 1, "kinetic_energy_and_motion": "O 91%"}, {"frequency_cm-1": 461, "symmetry": "A″", "area_percent_of_strongest": 5, "kinetic_energy_and_motion": "O 91%; stretches Ti–O"}, {"frequency_cm-1": 505, "symmetry": "A′", "area_percent_of_strongest": 39, "kinetic_energy_and_motion": "O 96%; stretches Ti–O"}, {"frequency_cm-1": 509, "symmetry": "A″", "area_percent_of_strongest": 37, "kinetic_energy_and_motion": "O 97%; stretches Ti–O"}, {"frequency_cm-1": 519, "symmetry": "A″", "area_percent_of_strongest": 16, "kinetic_energy_and_motion": "O 98%; stretches Ti–O"}, {"frequency_cm-1": 593, "symmetry": "A′", "area_percent_of_strongest": 32, "kinetic_energy_and_motion": "O 88%"}, {"frequency_cm-1": 636, "symmetry": "A′", "area_percent_of_strongest": 18, "kinetic_energy_and_motion": "O 78%, Ti 21%; stretches Ti–O"}, {"frequency_cm-1": 658, "symmetry": "A′", "area_percent_of_strongest": 20, "kinetic_energy_and_motion": "O 81%, Ti 19%; stretches Ti–O"}, {"frequency_cm-1": 789, "symmetry": "A′", "area_percent_of_strongest": 2, "kinetic_energy_and_motion": "O 91%; stretches Ti–O"}, {"frequency_cm-1": 808, "symmetry": "A′", "area_percent_of_strongest": 23, "kinetic_energy_and_motion": "O 91%; stretches Ti–O"}], "optical_modes_by_where_symmetry_allows_them": {"Raman and infrared": "25A′ + 17A″"}, "mean_electronic_permittivity": 5.96}, "structure": {"cell": {"a": 10.277, "b": 5.603, "c": 7.035, "beta": 85.87}, "sites": [["Pb", "2a", 0, 0, 0], ["Pb", "2a", 0.3346, 0, 0.3257], ["Pb", "2a", 0.6577, 0, 0.6918], ["Zr", "2a", 0.976, 0, 0.4957], ["Ti", "2a", 0.3055, 0, 0.8242], ["Ti", "2a", 0.6511, 0, 0.1651], ["O", "2a", 0.1192, 0, 0.6615], ["O", "2a", 0.4409, 0, -0.0332], ["O", "2a", 0.7878, 0, 0.3039], ["O", "4b", 0.0345, 0.2623, 0.297], ["O", "4b", 0.1962, 0.2527, -0.0254], ["O", "4b", 0.358, 0.2449, 0.6414]], "relaxed_in": "r²SCAN", "starting_structure": "a calculated one from the Materials Project"}, "ground_state": {"method": "r²SCAN", "program": "dft", "energy_above_hull_meV_per_atom": 20, "magnetic_order": "none"}, "notes_on_the_results": {"notes": ["Its lines under 50 cm⁻¹ aren't counted among the strongest, in the shares or in the efficiencies. They lie close to the laser's own line, and their areas go nearly as the inverse square of an unsure frequency. As calculated, and in percent of the strongest line above 50 cm⁻¹, those areas are 138 at 34 and 18 at 49 cm⁻¹.", "In the vibration at 160 cm⁻¹, with the largest move of an atom taken as 0.1 Å, the first-order changes of length include −0.08 to +0.09 Å for Pb–O (2.44 to 2.88 Å long, and changing most at 2.84).", "For the three strongest lines above 50 cm⁻¹, the sites with at least 15% of the kinetic energy are: O5 (17%) and Ti2 (15%) in the A′ line at 160 cm⁻¹; Zr (31%) and O4 (19%) in the A″ line at 208 cm⁻¹; Zr (26%), Ti1 (17%) and O3 (17%) in the A′ line at 219 cm⁻¹. An element's sites are numbered in the structure's order.", "Polar modes are given at their transverse frequencies, with only the Raman area that is scattered within about 15 cm⁻¹ of those. Their longitudinal and oblique waves scatter at other frequencies, up to 821 cm⁻¹, and are left out of the lines, the total and the shares."]}, "run_times": {"this_property": ["r²SCAN DFPT Γ-point phonons, permittivity and Born charges with their ground state (15 atoms, 48 k-points, further k-points of its own for the field's response): 40 s on 16 vCPUs (AMD EPYC).", "r²SCAN DFPT Γ-point phonons with their ground state (15 atoms, 240 k-points): 98 s on 16 vCPUs (AMD EPYC).", "r²SCAN DFPT Raman tensors and χ⁽²⁾ with their ground state (15 atoms, 3×3×3 k-mesh, 4×4×4 k-mesh for the density and further k-points of its own for the field's response): 2.9 min on 16 vCPUs (AMD EPYC).", "Together these used 83 vCPU-minutes."]}}